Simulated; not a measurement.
{"formula": "EuHBr", "space_group": "P4/nmm", "property": "electric field gradients and quadrupole couplings", "method": {"name": "r²SCAN", "program": "dft", "known_error": "In our tests on 74 crystals, none a known magnet or with a U, 83 quadrupole couplings lay typically 10% from the measured ones, but small ones can be far off, and in four salts with nearly degenerate d orbitals Fe's Mössbauer splittings were mostly 1.6 to 3 times too large."}, "notes": ["The gradients are for atoms at rest. Vzz is the tensor's principal value of largest size. A coupling is the size of eQVzz/h, for the isotope's tabulated quadrupole moment Q (Stone, IAEA, INDC(NDS)-0833, 2021).", "Spin–orbit coupling is left out, which can move the gradients at and beside Eu. In our tests it moved some heavy elements' by next to nothing, and Bi's in Bi₂Se₃ by over half.", "We haven't compared a gradient at Eu with measurement, so the known error doesn't cover it.", "The gradients are those of the magnetic state, whose order, uneven filling of the orbitals or slight distortion can give a site a gradient or an asymmetry that the structure's symmetry forbids. Where it makes a site's atoms differ, the largest is given. An NQR line leaves out the hyperfine field of that order, which would split it.", "Our tests had no ²H.", "The remaining notes are on the crystal's structure and ground state.", "r²SCAN can make the volume of a compound of divalent Eu 5% too small.", "r²SCAN puts europium's filled 4f states too high, so the real gap may be much wider than r²SCAN's.", "r²SCAN can choose the wrong magnetic order, or give one to a crystal that really has none."], "values": {"sites": {"Eu": {"Vzz_1e21_V_per_m2": 5.01, "asymmetry": 0.0, "isotope": "151Eu", "quadrupole_coupling_size_MHz": 109, "highest_NQR_line_MHz": 32.8}, "H": {"Vzz_1e21_V_per_m2": -0.016, "asymmetry": 0.0, "isotope": "2H", "quadrupole_coupling_size_MHz": 0.0011, "highest_NQR_line_MHz": 0.0008}, "Br": {"Vzz_1e21_V_per_m2": -1.38, "asymmetry": 0.0, "Vzz_axis": "along c (towards a neighbouring Eu)", "isotope": "79Br", "quadrupole_coupling_size_MHz": 10.3, "highest_NQR_line_MHz": 5.16}}}, "structure": {"origin_choice": 2, "cell": {"a": 4.138, "c": 7.271}, "sites": [["Eu", "2c", 0.25, 0.25, 0.1841], ["H", "2a", 0.75, 0.25, 0], ["Br", "2c", 0.25, 0.25, 0.6541]], "relaxed_in": "r²SCAN", "starting_structure": "a calculated one from the Open Quantum Materials Database"}, "ground_state": {"method": "r²SCAN", "program": "dft", "energy_above_hull_meV_per_atom": 0, "magnetic_order": "ferromagnetic"}, "notes_on_the_results": {"notes": ["By Löwdin's projections, Br's p orbital along the axis of Vzz holds 1.79 electrons, and the two across it 1.77 each on average. These counts move charge from anions to cations, so they compare only between sites with like neighbours, and to about 0.03 electron. In our tests an imbalance of under 0.2 electron followed the gradient poorly."]}, "run_times": {"this_property": ["r²SCAN single point with electric field gradients (6 atoms, 512 k-points, spin-polarised): 34 s on 4 vCPUs (AMD EPYC).", "r²SCAN single point (6 atoms, 512 k-points, spin-polarised): 35 s on 4 vCPUs (AMD EPYC).", "Together these used 4.6 vCPU-minutes."]}}